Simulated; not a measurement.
{"material": "amorphous Si₅₃Al₂₅Zr₂₂ oxynitride with 47% N", "family": "silicate glasses and oxynitrides", "design": {"base": "Si", "second": "Al", "second_percent": 25, "third": "Zr", "third_percent": 22, "fourth": null, "fourth_percent": 0, "nitrogen": 47}, "nominal_atomic_percent": {"Al": 9.93, "N": 28.34, "O": 31.95, "Si": 21.05, "Zr": 8.74}, "method": "The learned potential PET-MAD-S 1.6 cooled 6 melts of about 100 atoms (starting temperature 3900 to 4300 K) at 85 to 94 K/ps, with its pressure corrected to DFT's, to 45% of their starting temperature, and then to 300 K in a few ps. r²SCAN+rVV10 then relaxed each glass's atoms and volume at 0 K. Springs kept the hot anions from pairing. So fast a quench leaves more disorder than a real glass has, and the composition may really crystallise or unmix. VASP then calculated the cells in r²SCAN+rVV10 at one k-point, without spin. A cell counts as relaxed if no force is over 0.15 eV/Å. A learned potential proposes how the ions follow a strain or a field, and directions in which it slides are pinned. That can leave one cell's modulus a fifth too high. The moduli are Voigt's averages, an upper bound. Neighbours are counted within 1.32 times the cation's usual distance to its three nearest anions, and their means are over the cations. The mean bond length averages each kind of bond's median. The formation energy is from the elements' crystals and molecules, whose runs had their own cutoff and k-meshes, with no correction. The electrons' responses are plain r²SCAN's. The spectrum is of independent electrons on a finer mesh, with the empty bands raised by HSE06's shift. Tauc's line is fitted where α is 30,000 to 200,000 per cm, and no gap is given where it ends well below the cells' lowest transitions. The index is at 633 nm, from ε∞ in a finite field, with that spectrum's dispersion.", "check_against_measurements": {"summary": "Against measurements on dense films and bulk glasses of oxides and oxynitrides, this method's mean error, and its root-mean-square error in a change, were: density 1% low and 5% (45 cases); Young's modulus 18% low and 21% (29 cases); index 1% high and 3% (34 cases); dielectric constant κ 3% low and 37% (76 cases); Tauc gap 13% low and 23% (31 cases, and 1 with no value). Over amorphous materials of all sorts, they were 1% high and 2% for 50 bond lengths, and 1% high and 13% for 53 coordination numbers. No formation energy or thermal conductivity was compared.", "properties": {"density": {"bar": "met", "least_change_taken_as_resolved": "12%"}, "Young's modulus": {"bar": "missed, with an error in a change of 21% (23% among films), against a bar of 11% and 64% for predicting no change", "least_change_taken_as_resolved": "26%"}, "refractive index": {"bar": "missed, with an error in a change of 4.1% among films, against a bar of 3.5% and 19% for predicting no change", "least_change_taken_as_resolved": "7%"}, "dielectric constant κ": {"bar": "missed, with an error in a change of 37% (45% among films), against a bar of 15% and 90% for predicting no change", "least_change_taken_as_resolved": "45%"}, "Tauc gap": {"bar": "missed, with an error in a change of 23%, against a bar of 9% and 39% for predicting no change", "least_change_taken_as_resolved": "26%"}, "mean bond length": {"bar": "missed, with an error in a change of 2.7% among films, against a bar of 2% and 22% for predicting no change", "least_change_taken_as_resolved": "4%"}, "mean coordination number": {"bar": "missed, with an error in a change of 13% (15% among films), against a bar of 10% and 69% for predicting no change", "least_change_taken_as_resolved": "17%"}}}, "density_g_per_cm3": {"mean": 3.521, "standard_error": 0.061, "cells": 6}, "youngs_modulus_gpa": {"mean": 140.96, "standard_error": 4.94, "cells": 5}, "refractive_index": {"mean": 1.971, "standard_error": 0.025, "cells": 4}, "static_dielectric_constant": {"mean": 11.221, "standard_error": 0.905, "cells": 4}, "tauc_gap_ev": {"mean": 3.795, "standard_error": 0.116, "cells": 4}, "mean_coordination": {"mean": 4.445, "standard_error": 0.04, "cells": 6}, "mean_bond_length_angstrom": {"mean": 1.855, "standard_error": 0.008, "cells": 6}, "formation_energy_ev_per_atom": {"mean": -2.198, "standard_error": 0.009, "cells": 6}, "reuss_lower_bound_on_youngs_modulus_gpa": 130.261, "neighbours": {"Al": {"N": {"number": 2.25, "median_distance_angstrom": 1.886}, "O": {"number": 2.133, "median_distance_angstrom": 1.825}}, "N": {"Al": {"number": 0.794, "median_distance_angstrom": 1.886}, "Si": {"number": 1.665, "median_distance_angstrom": 1.721}, "Zr": {"number": 0.882, "median_distance_angstrom": 2.171}}, "O": {"Al": {"number": 0.67, "median_distance_angstrom": 1.825}, "Si": {"number": 1.168, "median_distance_angstrom": 1.65}, "Zr": {"number": 0.728, "median_distance_angstrom": 2.114}}, "Si": {"N": {"number": 2.246, "median_distance_angstrom": 1.721}, "O": {"number": 1.77, "median_distance_angstrom": 1.65}}, "Zr": {"N": {"number": 2.885, "median_distance_angstrom": 2.171}, "O": {"number": 2.673, "median_distance_angstrom": 2.114}}}, "spectrum": {"note": "Near and below the gap it includes the defect states that so fast a quench leaves.", "photon_energy_ev": [2.8, 3.3, 3.8, 4.3, 4.8, 5.3, 5.8, 6.3, 6.8], "epsilon_2": [0.0, 0.001, 0.035, 0.175, 0.554, 1.15, 1.504, 1.93, 2.372]}, "notes_on_the_results": {"remarks": ["Cell 2 gave no elastic constants. They came out unstable, which this method's noise can cause.", "HSE06's highest filled and lowest empty levels at Γ, which may be a defect's, lie 3.90, 3.34, 4.00, 4.10 eV apart in the cells. It puts the six levels on each side of the gap 0.97 eV further apart, on average, than r²SCAN does.", "Tauc's line is fitted to the cells' mean r²SCAN spectrum of independent electrons, raised by that much, where α is 30,000 to 200,000 cm⁻¹. α first reaches 10,000 cm⁻¹ at 4.00 eV and 100,000 cm⁻¹ at 5.15 eV.", "The cells' own indices are 1.901, 2.017, 1.991, 1.975, and those cells' mean density is 3.509 g/cm³."]}, "run_times": ["melt and quench on the learned potential PET-MAD-S 1.6 (with VASP's single points, to correct its pressure), 6 runs (98 to 103 atoms): 2,634 to 2,880 s each on 4 vCPUs (Intel Xeon).", "r²SCAN+rVV10 relaxation in VASP, 6 runs (98 to 103 atoms): 170 to 1,460 s each on 16 vCPUs (AMD EPYC, Intel Xeon).", "r²SCAN response to a field in VASP, 4 runs (98 to 101 atoms): 1,218 to 1,681 s each on 16 vCPUs (AMD EPYC, Intel Xeon).", "r²SCAN+rVV10 force constants in VASP, 4 runs (98 to 101 atoms): 388 to 632 s each on 16 vCPUs (AMD EPYC, Intel Xeon).", "r²SCAN+rVV10 elastic constants in VASP, 5 runs (98 to 103 atoms): 496 to 1,108 s each on 16 vCPUs (AMD EPYC, Intel Xeon).", "HSE06 levels in VASP, 4 runs (98 to 101 atoms): 108 to 175 s each on 16 vCPUs (AMD EPYC, Intel Xeon).", "r²SCAN optical spectrum in VASP, 4 runs (98 to 101 atoms): 463 to 663 s each on 16 vCPUs (AMD EPYC, Intel Xeon).", "r²SCAN+rVV10 elastic constants in VASP, with no result: 715 s on 16 vCPUs (Intel Xeon)."]}